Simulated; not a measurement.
{"formula": "Nb5Ru4Si4", "space_group": "I4/m", "property": "relaxed structure and formation energy", "method": {"name": "r²SCAN", "program": "dft", "known_error": "On alloys and other crystals with few anions or none in our tests, it missed measured formation enthalpies by 0.05 eV per atom and volumes by 1.5% on average. Its competing phases and elements may have used any of our builds. Put on one zero, their energies agreed within 0.13 meV per atom in nine of ten, but about one magnetic run in fifty ended in another state."}, "notes": ["A learned potential took the relaxation's first steps, and DFT finished it. No distortion of lower symmetry was looked for, except any that an order of spins or orbitals brings, so the crystal may be unstable against one.", "The hull is built from a list of measured and predicted phases of these elements, in the same method. Most of those were relaxed by a learned potential and then loosely by DFT, which in a few left the potential's cell as it was.", "In our tests the cohesive energies of 22 transition metals missed by 0.4 eV per atom on average, and a compound carries its elements' errors in proportion.", "The states at the Fermi level are averaged over about 0.1 eV.", "A label such as Nb1 counts that element's sites, in the structure's order.", "The formation energy is relative to bcc Nb, hcp Ru and diamond Si.", "Our list of phases has no other structure of this formula, so none was compared."], "values": {"formation_energy_eV_per_atom": -0.637, "energy_above_hull_meV_per_atom": 56, "cohesive_energy_eV_per_atom": 6.48, "band_gap_eV": 0.0, "states_at_fermi_level_per_eV_per_atom": 0.44, "unenhanced_sommerfeld_coefficient_mJ_per_K2_per_mol_of_atoms": 1.05, "density_g_per_cm3": 8.3, "volume_Å3_per_atom": 15.09, "magnetic_order": "none", "dimensions_of_bonding": 3, "is_polar": false, "nearest_neighbours_Å": {"Ru–Si": 2.41, "Nb–Si": 2.64}, "neighbours": {"Nb1": "4 Si at 2.64 Å and 8 Nb at 3.06 Å [distorted cuboctahedron]", "Nb2": "5 Si (2 at 2.66, 2 at 2.71 and 1 at 2.78 Å), 4 Ru (1 at 2.92, 2 at 2.94 and 1 at 3.07 Å) and 6 Nb (2 at 3.06, 2 at 3.33 and 2 at 3.44 Å)", "Ru": "3 Si (2 at 2.41 and 1 at 2.45 Å), 5 Ru (4 at 2.64 and 1 at 2.67 Å) and 4 Nb (1 at 2.92, 2 at 2.94 and 1 at 3.07 Å)", "Si": "3 Ru (2 at 2.41 and 1 at 2.45 Å) and 6 Nb at 2.64 to 2.78 Å"}, "shortest_distances_of_other_pairs_Å": {"Si–Si": 3.7}, "lowest_mixture_of_other_formulas": [{"formula": "NbRuSi", "space_group": "Pnma", "share_of_atoms": 0.785, "formation_energy_eV_per_atom": -0.732, "structure_is_by_analogy": true}, {"formula": "Nb5Si3", "space_group": "I4/mcm", "share_of_atoms": 0.123, "formation_energy_eV_per_atom": -0.738, "structure_is_from": "the Materials Project"}, {"formula": "NbRu", "space_group": "Immm", "share_of_atoms": 0.092, "formation_energy_eV_per_atom": -0.309, "structure_is_by_analogy": true}], "energy_above_that_mixture_meV_per_atom": 56}, "structure": {"cell": {"a": 10.299, "c": 3.699}, "sites": [["Nb", "2a", 0, 0, 0], ["Nb", "8h", 0.2996, 0.375, 0], ["Ru", "8h", 0.1028, 0.5785, 0], ["Si", "8h", 0.0613, 0.2488, 0]], "relaxed_in": "r²SCAN", "before_relaxation": {"source": "a calculated one from the Alexandria database", "space_group": "I4/m", "cell": {"a": 10.35, "c": 3.724}, "sites": [["Nb", "2a", 0, 0, 0], ["Nb", "8h", 0.2999, 0.3751, 0], ["Ru", "8h", 0.1034, 0.5789, 0], ["Si", "8h", 0.0615, 0.2481, 0]]}}, "notes_on_the_results": {"notes": ["No lower state came from starting with parallel or opposed spins."]}, "run_times": {"relaxation_and_ground_state": ["The learned potential PET-MAD, first guess at the structure, which DFT may not use (13 atoms): 10 s on 4 vCPUs (AMD EPYC).", "r²SCAN single point, 6 runs (13 atoms): from 14 s (160 k-points, light settings) to 25 s (160 k-points, spin-polarised, light settings) on 4 vCPUs (Intel Xeon), summing to 1.9 min.", "r²SCAN single point, 6 runs: from 12 s (13 atoms, 160 k-points, spin-polarised, light settings) to 1.8 min (26 atoms, 96 k-points, spin-polarised, light settings) on 16 vCPUs, summing to 3.5 min.", "r²SCAN relaxation (13 atoms, 180 k-points, 5 steps): 14 s on 16 vCPUs (Intel Xeon).", "r²SCAN single point with band energies (13 atoms, 324 k-points, bands at 166 k-points): 18 s on 16 vCPUs (Intel Xeon).", "Together these used 73 vCPU-minutes."]}}